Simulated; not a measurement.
{"formula": "NaTiSi2O6", "space_group": "P-1", "property": "lattice thermal conductivity", "of": {"temperature_K": 600}, "method": {"name": "the phonons' Boltzmann equation with three-phonon, four-phonon and isotope scattering but none by spins, and wave-like tunnelling between branches, on forces from r²SCAN+U", "program": "The DFT code, phono3py 4.13 and FourPhonon 1.3, with our own scripts for the force constants", "known_error": "In our test of r²SCAN near 300 K on 44 crystals that are bonded in three dimensions, it lay typically 13% above single crystals' measured values and 50% above polycrystals', and one in ten was off by a factor of 2. None of those was a metal or a magnet, or held hydrogen."}, "notes": ["The conductivity is a mean over directions, for the perfect lattice as it is at 0 K, whether or not that survives to this temperature.", "The force constants were fitted to the forces in 70 randomly displaced supercells, with Born charges found by perturbation theory with PBEsol+U, on the crystal as relaxed in that, with a U of 4 eV on Ti.", "The forces are those of the antiferromagnetic state that was calculated, at 0 K. Heat that the spins carry is left out, and so is their scattering of phonons. That scattering would lower the lattice's part, above all where the spins are disordered. In our test at 300 K, MnF₂, MnO and MnTe, and NiO and Fe₂O₃ with a U, came out at 0.7 to 1.4 times their measured conductivities, but Cr₂O₃ at 3.4 times.", "The strongest bonds set the cubic forces' share, which says little of a loosely held atom.", "The carriers' medians are weighted by the heat that each mode carries, and that of the free path needn't be the product of the other two. These medians follow whichever modes still carry the heat, so more scattering can raise them.", "Branches are counted from the lowest at each wavevector.", "The phonons' mesh has 343 wavevectors, and a listed mode's share of the heat is that of all its equivalent wavevectors together. The modes nearest Γ also stand for the longer waves that the mesh misses, so their shares, and those of the lowest frequencies, depend on the mesh.", "Tunnelling between branches is in the conductivity, and is left out of the shares of the heat and of the medians.", "An element's sites are numbered in the order in which the structure lists them.", "The heat capacity and the diffusivity too are the vibrations' alone.", "Wavevectors q are in the reciprocal axes of the conventional cell.", "The remaining notes are on the crystal's structure and ground state.", "r²SCAN+U can choose the wrong magnetic order, or give one to a crystal that really has none.", "A U can give moments to a compound with one d electron that really has none, as it does the metal SrVO₃, and VO₂, whose ions really pair.", "With a U, an order of the d orbitals can distort a crystal far more than it really does."], "structure": {"cell": {"a": 5.322, "b": 6.534, "c": 6.663, "alpha": 84.91, "beta": 77.48, "gamma": 77.77}, "sites": [["Na", "2i", 0.243, 0.1974, 0.2981], ["Ti", "2i", 0.255, 0.599, 0.9033], ["Si", "2i", 0.2419, 0.1219, 0.7941], ["Si", "2i", 0.2569, 0.7004, 0.3839], ["O", "2i", 0.0161, 0.1408, 0.657], ["O", "2i", 0.1505, 0.3048, 0.9605], ["O", "2i", 0.1909, 0.6086, 0.6141], ["O", "2i", 0.3022, 0.8866, 0.8898], ["O", "2i", 0.3546, 0.5355, 0.2002], ["O", "2i", 0.481, 0.8455, 0.3598]], "relaxed_in": "r²SCAN+U (U = 1.4 eV on Ti)", "starting_structure": "a measured one from the Crystallography Open Database"}, "values": {"conductivity_W_per_m_K": 3.4, "conductivity_by_axis_W_per_m_K": {"a": 4.7, "b": 2.8, "c": 2.8}, "principal_conductivities_W_per_m_K": [2.7, 2.7, 4.7], "isotopically_pure_conductivity_W_per_m_K": 3.4, "conductivity_in_100_nm_grains_W_per_m_K": 3.0, "conductivity_by_axis_within_one_100_nm_grain_W_per_m_K": {"a": 4.3, "b": 2.4, "c": 2.4}, "frequency_below_which_heat_is_carried_in_100_nm_grains_cm-1": {"50%": 109, "90%": 551}, "percent_of_heat_by_the_lowest_three_branches_in_100_nm_grains": 53, "lattice_thermal_diffusivity_mm2_per_s": 1.0, "isochoric_heat_capacity_MJ_per_m3_K": 3.29, "heat_carriers": {"median_free_path_nm": 6.2, "median_speed_km_per_s": 3.6, "median_lifetime_ps": 1.8, "percent_of_heat_capacity_that_carries_half_the_heat": 0.97}, "frequency_below_which_heat_is_carried_cm-1": {"50%": 89, "90%": 511}, "percent_of_heat_by_frequency_cm-1": {"0 to 100": 55, "100 to 200": 18, "200 to 300": 10, "300 to 400": 4, "400 to 500": 3, "500 to 600": 3, "600 to 700": 1, "700 to 800": 1, "800 to 900": 0, "over 900": 5}, "percent_of_heat_by_branch": {"1": 22, "2": 24, "3": 15, "4": 2, "5": 2, "6": 2, "7 to 60": 35}, "modes_that_carry_the_most_heat": [{"branch": 2, "at": "q = (0, 0, 1/7)", "equivalent_wavevectors": 2, "frequency_cm-1": 30, "speed_km_per_s": 4.4, "lifetime_ps": 20, "percent_of_heat": 2.8}, {"branch": 1, "at": "q = (0, 0, 1/7)", "equivalent_wavevectors": 2, "frequency_cm-1": 24, "speed_km_per_s": 3.9, "lifetime_ps": 23, "percent_of_heat": 2.5}, {"branch": 2, "at": "q = (0, 1/7, 0)", "equivalent_wavevectors": 2, "frequency_cm-1": 32, "speed_km_per_s": 4.3, "lifetime_ps": 18, "percent_of_heat": 2.5}, {"branch": 2, "at": "q = (1/7, 0, 0)", "equivalent_wavevectors": 2, "frequency_cm-1": 41, "speed_km_per_s": 4.2, "lifetime_ps": 13, "percent_of_heat": 2.1}, {"branch": 1, "at": "q = (0, 1/7, 0)", "equivalent_wavevectors": 2, "frequency_cm-1": 28, "speed_km_per_s": 4.1, "lifetime_ps": 17, "percent_of_heat": 2.1}, {"branch": 3, "at": "q = (0, 0, 1/7)", "equivalent_wavevectors": 2, "frequency_cm-1": 57, "speed_km_per_s": 7.3, "lifetime_ps": 5.5, "percent_of_heat": 2.1}, {"branch": 3, "at": "q = (0, 1/7, 0)", "equivalent_wavevectors": 2, "frequency_cm-1": 58, "speed_km_per_s": 7.4, "lifetime_ps": 5.2, "percent_of_heat": 2.1}, {"branch": 1, "at": "q = (1/7, 0, 0)", "equivalent_wavevectors": 2, "frequency_cm-1": 37, "speed_km_per_s": 3.9, "lifetime_ps": 14, "percent_of_heat": 2.0}], "heat_capacity_weighted_anharmonic_linewidth_percent_of_frequency": 3.7, "cubic_forces_at_classical_thermal_displacements_percent_of_harmonic": 20, "four_phonon_percent_of_heat_carrying_phonons_scattering": 14, "tunnelling_percent_of_conductivity": 27}, "ground_state": {"method": "r²SCAN+U", "program": "dft", "energy_above_hull_meV_per_atom": 0, "magnetic_order": "antiferromagnetic"}, "notes_on_the_results": {"notes": ["The direction of the lowest principal value lies 11° from the normal to a and b.", "The conductivity would be 13% higher without four-phonon scattering, and unchanged in the relaxation-time approximation.", "Our own correction for the longest sound waves, which phono3py's mesh samples poorly, gives 11% of the conductivity.", "The grains' walls are taken to scatter every phonon. The conductivity in grains includes 0.91 W/(m K) of tunnelling, which was calculated again with the walls' scattering added to the modes' widths. The values by axis within one grain include tunnelling.", "Tunnelling isn't calculated again for the mean values without four-phonon scattering and with one isotope of each element, but is held at 0.91 W/(m K).", "By the fitted force constants, the lowest optical mode at Γ is 109 cm⁻¹, with 75% of its kinetic energy on Na, 11% on Si and 11% on O; and the lowest mode of the waves that double the cell, at q = (0, 1/2, 1/2), is 72 cm⁻¹, with 51% of its kinetic energy on O (20% on O1 and 20% on O6), 25% on Na and 15% on Si. A mode can be low because its atoms are heavy, so these shares needn't show which atom is held most loosely.", "A separate calculation of its harmonic spectrum, by frozen waves, found no imaginary mode at its own wavevectors.", "The remaining notes are on the crystal's structure and ground state.", "The crystal's relaxation began in space group C2/c with 20 atoms in the primitive cell, and didn't keep that symmetry."]}, "run_times": {"this_property": ["Drawing of randomly displaced supercells: 7 s on 4 vCPUs (AMD EPYC).", "r²SCAN+U single point, 74 runs (spin-polarised): from 69 s (120 atoms, 6 k-points) to 8.6 min (200 atoms, 2×2×2 k-mesh) on 16 vCPUs (AMD EPYC), summing to 3.8 h.", "PBEsol+U single point, 3 runs (40 atoms, spin-polarised): from 12 s (24 k-points) to 34 s (90 k-points) on 16 vCPUs (AMD EPYC), summing to 59 s.", "PBEsol+U search for the lowest filling of the orbitals (40 atoms, 8 k-points, spin-polarised, light settings): 2.4 min on 4 vCPUs (AMD EPYC).", "PBEsol+U relaxation (40 atoms, 24 k-points, spin-polarised, 9 steps): 35 s on 16 vCPUs (AMD EPYC).", "PBEsol+U single point with band energies, 2 runs (40 atoms, 90 k-points, spin-polarised): 55 s (bands at 44 k-points) and 71 s (bands at 110 k-points) on 16 vCPUs (AMD EPYC).", "PBEsol+U DFPT permittivity and Born charges with their ground state (40 atoms, 24 k-points, 32-point k-mesh for the field's response in a reduced basis, spin-polarised): 6.3 min on 16 vCPUs (AMD EPYC).", "phono3py and FourPhonon, phonon Boltzmann transport with three-phonon scattering and randomly sampled four-phonon processes, after a fit of force constants to given forces (20 atoms, 343 three-phonon q-points): 21 min on 16 vCPUs (AMD EPYC).", "Together these used 70 vCPU-hours."]}}